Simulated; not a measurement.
{"formula": "Mg2Pd5Au2", "space_group": "C2/m", "property": "relaxed structure and formation energy", "method": {"name": "r²SCAN", "program": "dft", "known_error": "On alloys and other crystals with few anions or none in our tests, it missed measured formation enthalpies by 0.05 eV per atom and volumes by 1.5% on average. Its competing phases and elements may have used any of our builds. Put on one zero, their energies agreed within 0.13 meV per atom in nine of ten, but about one magnetic run in fifty ended in another state."}, "notes": ["A learned potential took the relaxation's first steps, and DFT finished it. No distortion of lower symmetry was looked for, except any that an order of spins or orbitals brings, so the crystal may be unstable against one.", "The values with spin–orbit coupling rest on a further run, with no atom moved. All the others leave it out.", "The hull is built from a list of measured and predicted phases of these elements, in the same method. Most of those were relaxed by a learned potential and then loosely by DFT, which in a few left the potential's cell as it was.", "In our tests the cohesive energies of 22 transition metals missed by 0.4 eV per atom on average, and a compound carries its elements' errors in proportion.", "The states at the Fermi level are averaged over about 0.1 eV.", "A label such as Pd1 counts that element's sites, in the structure's order.", "The formation energy is relative to hcp Mg, fcc Pd (ferromagnetic in r²SCAN, unlike the real metal; the moments lower that metal by about 10 meV per Pd atom) and fcc Au.", "Our list of phases has no other structure of this formula, so none was compared."], "values": {"formation_energy_eV_per_atom": -0.445, "energy_above_hull_meV_per_atom": 41, "cohesive_energy_eV_per_atom": 3.86, "band_gap_eV": 0.0, "states_at_fermi_level_per_eV_per_atom": 0.4, "unenhanced_sommerfeld_coefficient_mJ_per_K2_per_mol_of_atoms": 0.94, "density_g_per_cm3": 11.39, "volume_Å3_per_atom": 15.79, "magnetic_order": "none", "formation_energy_with_spin_orbit_eV_per_atom": -0.448, "band_gap_with_spin_orbit_eV": 0.0, "states_at_fermi_level_with_spin_orbit_per_eV_per_atom": 0.4, "dimensions_of_bonding": 3, "is_polar": false, "nearest_neighbours_Å": {"Mg–Pd": 2.7, "Au–Au": 2.78}, "neighbours": {"Mg": "7 Pd at 2.70 to 2.80 Å, 4 Au (2 at 2.87 and 2 at 2.92 Å) and 1 Mg at 3.15 Å [cuboctahedron]", "Pd1": "2 Mg at 2.80 Å, 6 Pd (4 at 2.81 and 2 at 2.82 Å) and 4 Au at 2.82 Å [cuboctahedron]", "Pd2": "3 Mg (2 at 2.75 and 1 at 2.80 Å), 6 Pd at 2.79 to 2.84 Å and 3 Au at 2.82 Å [cuboctahedron]", "Pd3": "3 Mg (1 at 2.70 and 2 at 2.73 Å), 7 Pd at 2.79 to 2.86 Å and 2 Au at 2.79 and 2.83 Å [cuboctahedron]", "Au": "1 Au at 2.78 Å, 7 Pd (1 at 2.79, 5 at 2.82 and 1 at 2.83 Å) and 4 Mg (2 at 2.87 and 2 at 2.92 Å) [cuboctahedron]"}, "lowest_mixture_of_other_formulas": [{"formula": "MgPd2Au", "space_group": "P4/mmm", "share_of_atoms": 0.741, "formation_energy_eV_per_atom": -0.541, "structure_is_from": "OQMD"}, {"formula": "MgPd7", "space_group": "Fm-3m", "share_of_atoms": 0.148, "formation_energy_eV_per_atom": -0.263, "structure_is_by_analogy": true}, {"formula": "MgPd3Au2", "space_group": "Cmmm", "share_of_atoms": 0.111, "formation_energy_eV_per_atom": -0.414, "structure_is_by_analogy": true}], "energy_above_that_mixture_meV_per_atom": 41}, "structure": {"cell": {"a": 12.012, "b": 4, "c": 6.219, "beta": 107.97}, "sites": [["Mg", "4i", 0.1236, 0, 0.6852], ["Pd", "2a", 0, 0, 0], ["Pd", "4i", 0.2215, 0, 0.3301], ["Pd", "4i", 0.3356, 0, 0.0017], ["Au", "4i", 0.4431, 0, 0.6632]], "relaxed_in": "r²SCAN", "before_relaxation": {"source": "a calculated one from the Alexandria database", "space_group": "C2/m", "cell": {"a": 12.124, "b": 4.029, "c": 6.293, "beta": 107.72}, "sites": [["Mg", "4i", 0.124, 0, 0.6853], ["Pd", "2a", 0, 0, 0], ["Pd", "4i", 0.2214, 0, 0.3305], ["Pd", "4i", 0.3354, 0, 0.002], ["Au", "4i", 0.4433, 0, 0.6633]]}}, "notes_on_the_results": {"notes": ["No lower state came from starting with parallel spins."]}, "run_times": {"relaxation_and_ground_state": ["The learned potential PET-MAD, first guess at the structure, which DFT may not use (9 atoms): 19 s on 4 vCPUs (Intel Xeon).", "r²SCAN single point, 4 runs (9 atoms): from 8 s (72 k-points, spin-polarised) to 14 s (225 k-points, spin-polarised, light settings) on 4 vCPUs (AMD EPYC), summing to 43 s.", "r²SCAN single point (9 atoms, 672 k-points): 7 s on 16 vCPUs (AMD EPYC).", "r²SCAN relaxation, 2 runs (9 atoms, 4 steps): 8 s (270 k-points) and 18 s (672 k-points) on 16 vCPUs (Intel Xeon).", "r²SCAN single point with band energies (9 atoms, 360 k-points, bands at 463 k-points): 23 s on 16 vCPUs (Intel Xeon).", "r²SCAN single point with density of states (9 atoms, 135 k-points, 1,080-point k-mesh for the density of states): 9 s on 16 vCPUs (Intel Xeon).", "r²SCAN+SOC single point with density of states (9 atoms, 135 k-points, 1,080-point k-mesh for the density of states): 35 s on 16 vCPUs (AMD EPYC).", "Together these used 31 vCPU-minutes."]}}